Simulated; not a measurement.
{"property": "adsorption energy", "adsorbate": "HfCl4", "adsorbate_name": "hafnium tetrachloride", "adsorbate_formula": "Cl4Hf", "surface": "bare Cu(110)", "series": ["Adsorption of the compounds MCl4 on bare Cu(110), changing the central atom M", "Adsorption of HfCl4 on bare Cu, changing the face"], "definition": "The energy of the slab with one adsorbate, less those of the relaxed clean slab and the free adsorbate, so that a negative one means binding. It has no zero-point, thermal or spin–orbit term.", "method": "Plane-wave PAW DFT, with a dipole correction and Gaussian smearing of 0.2 eV, extrapolated to none. r²SCAN+rVV10 relaxed the slabs at a cutoff of 570 eV with a shifted 2×2 mesh, and their energies are single points with a shifted 4×4 mesh. rev-vdW-DF2 and vdW-DF2 each relaxed the lowest structure and its references again, with no search of its own (so a looser form may be lower in it) and with the slab scaled to its own lattice, at 510 eV (570 for vdW-DF2). The free adsorbate is in a box, at Γ with 0.01 eV of smearing. The DFT code's cutoffs are the middle of a smooth edge, and its single points have its search for lower electronic states. The slab's runs have no spin.", "slab": "The slab was cut from the bulk crystal, with 6 atomic layers. The lowest 2 are held at the bulk's places. Its cell has 72 Cu, and one adsorbate on one side, which is 0.93 per nm².", "search": "The learned potential PET-MAD with D3 and another learned potential proposed poses from 208 starts and 48 further moves. DFT took a few steps in 10 trials, and went on to relax 2. The search was for the whole molecule, and didn't look for its reactions, whose products may lie much lower. Starts were put in contact, so a barrier may lie between the gas and a structure here.", "known_errors": "Against 16 measured energies of NH₃ and small organic molecules on Cu, Ag, Au and Pt, r²SCAN+rVV10 failed our check. It missed them by 0.22 eV on average (31% of their mean), always binding too strongly, and changes between like cases by 0.22 eV (42%). The other methods' errors in the energies were 11% in rev-vdW-DF2, 34% in vdW-DF2 and 55% in RPBE (4 cases). None of those adsorbates had Cl or Hf. Against the RPA on its own structures, on Cu, Ru, Mo and TiN, r²SCAN+rVV10 bound molecules more strongly by 0.42 eV on average (44%, in 38 cases), and atoms and radicals by 0.45 eV (12%, in 17). rev-vdW-DF2 did so by 21% and 13%. In 70 random cases, two searches that were at least as thorough as this one differed by over 0.05 eV in five (by up to 1.2 eV, or about 50%), and in a sixth only one of them found a minimum with the molecule whole. So a lower structure is missed in a few per cent or more. In 25 cases, 1.3 to 2 times the area moved the energy by 0.02 eV on average (1%), and 0.19 at most. On ten metallic faces two more held layers moved CO's and O's energies by 0.06 eV on average (2%), and by 0.13 at most.", "adsorption_energy_eV": {"r²SCAN+rVV10": -2.57, "rev-vdW-DF2": -1.9, "vdW-DF2": -0.69}, "agreement": "The 3 functionals agree on the sign. They span 1.88 eV, or 73% of r²SCAN+rVV10's value.", "log10_of_the_desorption_rate_per_s": {"about": "Only an estimate, which takes the binding energy for the barrier. Its prefactor of 1e16 per second is assumed, and could be off by two or three powers of ten. Each 0.1 eV of error in the energy is about another, and r²SCAN+rVV10 mostly binds too strongly, so the true rate is probably higher, and may lie outside the range. A reaction may come first.", "150 °C": {"r²SCAN+rVV10": -15, "range_over_the_functionals": [-15, 8]}, "300 °C": {"r²SCAN+rVV10": -7, "range_over_the_functionals": [-7, 10]}}, "in_r²SCAN+rVV10": {"geometry": {"about": "A bond here is a distance within 0.4 Å of the sum of two covalent radii, or 0.3 Å with H.", "binding": "Its Hf is bonded to 5 Cu of the surface; 4 of its Cl are each bonded to 1 Cu of the surface.", "bonds_to_the_surface": {"adsorbate Hf (which had bonds to 4 Cl) to surface Cu": {"ang": [2.72, 2.82, 2.82, 2.82, 2.82], "bond_index_ICOBI": [0.39, 0.22, 0.22, 0.22, 0.22]}, "adsorbate Cl (which had bonds to 1 Hf) to surface Cu": {"ang": [2.33, 2.33, 2.33, 2.33], "bond_index_ICOBI": [0.15, 0.15, 0.15, 0.15]}}, "height_of_its_lowest_Hf_over_the_outermost_Cu_ang": 1.7, "its_most_changed_bonds_free_and_adsorbed_ang": {"Hf–Cl": [[2.3, 2.471], [2.3, 2.47], [2.3, 2.47], [2.3, 2.47]]}, "largest_move_in_the_slab_but_for_H_ang": {"Cu": 0.12}, "shortest_distance_to_its_periodic_images_ang": 6.67}, "parts_of_the_energy_eV": {"straining_the_slab": 0.11, "straining_the_adsorbate": 2.95, "joining_the_two_in_those_shapes": -5.63}, "rVV10's_term_within_the_whole_eV": -0.73, "bader_charges_e": {"net_on_the_adsorbate's_atoms": -0.41, "at_its_closest_bonds_before_and_after": {"adsorbate Hf (which had bonds to 4 Cl)": [2.39, 2.08], "adsorbate Cl (which had bonds to 1 Hf)": [-0.6, -0.62], "surface Cu": [-0.01, -0.15]}}, "dipole_of_the_free_adsorbate_debye": 0.01, "work_function_clean_and_covered_eV": [4.53, 4.72], "d_band_centre_of_the_clean_site_from_the_fermi_level_eV": {"Cu": -2.84}, "vibrations": {"about": "Harmonic and unscaled. The slab is fixed but for atoms bonded to the adsorbate (unless 6.5 or more times as heavy as their partner), so some modes are partly the slab's. The zero-point change is with all of it fixed. The adsorbed list has only modes with over 12% of their kinetic energy on the adsorbate, so it may lack the Cu–Hf stretching against the surface, in which mostly the slab's lighter atom moves. Modes against the surface are rough, and those under 100 cm⁻¹ aren't listed.", "free_per_cm": [398, 396, 396, 383, 103, 103, 103, 103, 103], "adsorbed_per_cm": [296, 290, 290, 268, 217, 209, 202, 191, 157, 156, 155, 144, 136, 128, 122, 117, 108], "change_of_zero_point_energy_on_adsorption_eV": 0.02}, "structure": {"about": "In Å, from the slab's nearest atom, with z along the outward normal.", "cell_ang": [[10.07, 0.0, 0.0], [0.0, 10.681, 0.0], [0.0, 0.0, 27.0]], "adsorbate": ["Hf -1.30 -1.86 1.67", "Cl 0.41 -3.54 2.28", "Cl -3.00 -3.54 2.28", "Cl 0.41 -0.17 2.28", "Cl -3.00 -0.17 2.28"], "nearest_atoms_of_the_slab": ["Cu 0.00 0.00 0.00", "Cu -2.59 -3.71 0.00", "Cu 0.00 -3.71 0.00", "Cu -2.59 0.00 0.00", "Cu -1.29 -1.86 -1.05", "Cu -5.09 -3.66 -0.03", "Cu -5.09 -0.06 -0.03", "Cu 2.50 -0.06 -0.03", "Cu 2.50 -3.66 -0.03", "Cu -3.81 -1.86 -1.18", "Cu 1.22 -1.86 -1.18"]}}, "as_the_other_functionals_relaxed_it": {"rev-vdW-DF2": {"lattice_longer_by_percent": 1.3, "bond_from_its_Hf_to_Cu_ang": 2.75}, "vdW-DF2": {"lattice_longer_by_percent": 5.4, "bond_from_its_Hf_to_Cu_ang": 2.85}}, "orbital_levels_from_the_vacuum_eV": {"about": "An empty level within 1.2 eV of the vacuum is left out.", "r²SCAN+rVV10": {"free_adsorbate": {"highest_filled": -8.66, "lowest_empty": -2.77}}}, "runs_below": "They are those on the slab with its adsorbate, and any that ran out of memory. The references' had like inputs, and are left out with their warnings. The first steps were stopped after six on purpose, which the DFT code can call a failure.", "run_times": ["relaxations with a learned potential, and not DFT (77 atoms): 25 s on one shared H100.", "search for poses with the learned potential PET-MAD-S 1.6.0 and D3 (77 atoms): 1,253 s on 16 vCPUs (AMD EPYC).", "r²SCAN+rVV10 first steps from several poses in the DFT code, 3 runs (77 atoms): 549 to 919 s each on 8 vCPUs (AMD EPYC).", "r²SCAN+rVV10 relaxation (77 atoms): 363 s on 8 vCPUs (AMD EPYC).", "r²SCAN+rVV10 forces at displaced structures, for vibrations, in the DFT code (77 atoms): 5,395 s on 8 vCPUs (AMD EPYC).", "r²SCAN+rVV10 single point (77 atoms): 911 s on 16 vCPUs (AMD EPYC).", "rev-vdW-DF2 relaxation (77 atoms): 192 s on 8 vCPUs (AMD EPYC).", "rev-vdW-DF2 single point (77 atoms): 133 s on 16 vCPUs (AMD EPYC).", "vdW-DF2 relaxation (77 atoms): 275 s on 8 vCPUs (AMD EPYC).", "vdW-DF2 single point (77 atoms): 132 s on 16 vCPUs (AMD EPYC)."]}